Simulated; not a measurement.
{"property": "core-level binding energies and their shifts (XPS)", "surface": "amorphous HfO₂ with 6.7 OH per nm²", "species": "TiCl4 (titanium tetrachloride), adsorbed whole. Its Ti is bonded to 1 O of the surface; 1 of its Cl is bonded to 1 Hf of the surface. It accepts 5 hydrogen bonds. Within the slab 1 O–H bond opened and 1 O–H bond formed.", "structure_from": "r²SCAN+rVV10 in our DFT code relaxed it, after a search with a learned potential. It's the lowest structure found in which the adsorbate stays whole, and its reactions, which may lead lower, weren't searched for. In that functional it lies at -2.26 eV from the clean slab and the free adsorbate.", "series": ["Core levels after adsorption of compounds of Ti on amorphous HfO₂ with 6.7 OH per nm², changing the ligands", "Core levels after adsorption of the compounds MCl4 on amorphous HfO₂ with 6.7 OH per nm², changing the central atom M", "Core levels after adsorption of TiCl4 on hydroxylated amorphous oxides, changing the oxide", "Core levels after adsorption of TiCl4 on hydroxylated HfO₂, changing its form and face", "Core levels after adsorption of TiCl4 on amorphous HfO₂, changing how the surface is ended"], "slab": "The slab was cut from a glass that the learned potential PET-MAD-S 1.6 quenched from the melt, and that r²SCAN+rVV10 relaxed to zero stress. Its lower part is held, and carries three split water molecules. That potential placed the water, and annealed the slab, and r²SCAN+rVV10 then chose among several forms. Here its cell has 63 O, 28 Hf, 14 H, Ti and 4 Cl in all, on 1.19 nm², which makes 0.84 of the added species per nm². This is one patch of 1.2 nm² of one glass, whose sites differ from each other and from other patches'.", "definition": "A binding energy is the energy that takes one electron out of that atom's core shell, with the other electrons relaxed and the nuclei held, as in the main line of an X-ray photoelectron spectrum (XPS). It counts from the clean face's vacuum level, with the substrate's own lines held where they are on the clean face, as spectra are aligned in practice. A measured spectrum counts from the sample's Fermi level, and so lies several eV lower, so it's the distances between the lines here, the substrate's included, that compare with one. A shift is this line less the other, so that a positive one is a higher binding energy. Its initial-state part is the change in the depth of the shell's Kohn–Sham level without a hole, and its final-state part is the rest, which is negative where the hole is better screened. Satellites, multiplets and vibrations are left out.", "method": "Plane-wave PAW DFT in VASP 6.6.1, in r²SCAN, HSE06 and PBEsol, all on that one structure, with a cutoff of 450 eV, real-space projectors, Gaussian smearing of 0.05 eV, the Γ point, and the Coulomb kernel cut off across the vacuum. The PAW files are O, Hf_sv_GW, H, Ti_sv and Cl_GW. Each energy is the difference of two self-consistent total energies, with and without the hole (ΔSCF). The hole is spherical and has no spin, and the rest of the core is frozen. The runs have no spin. The electron leaves the slab. Our own classical correction turns the thin slab, with a hole in every cell, into a thick solid with one hole. It treats the hole as a charge in a layered dielectric (after Komsa and Pasquarello, Phys. Rev. Lett. 110, 095505, 2013), whose permittivity is the slab's own answer to a field in r²SCAN. With a hole the bands' fillings are held, with few or no empty bands, so VASP's warnings of too few bands and of their order are expected. The energy is minimised until a step gains under 3 meV, or for at most 16 steps (twice, if those still gain over 30), in PBEsol from the ground state's orbitals, and then in each other functional from the last one's. That aims at the state which grows out of the ground state, though where the hole pulls an empty level down, electrons can drift into it. Charges are Bader's, from critic2, and count the hole's own. They're only a rough guide to a shift, since a hole makes its atom's basin swell, and the border between two atoms of one element moves easily. So a species' gain of Bader electrons overstates what the hole draws from the slab, most of all where its atom is bonded to the surface. A bond here is a distance within about 0.4 Å of the sum of two covalent radii.", "scale": "The calculation gives only differences, so each functional is made to match one measured line of each element, which no shift depends on: Ti 2p3/2 at 453.8 eV from the Fermi level in titanium (as given by the X-Ray Data Booklet), with HSE06 made to match r²SCAN on TiCl4 gas instead; Cl 2p3/2 at 207.39 eV in HCl gas (as given by Beach, 1985); Hf 4f7/2 at 14.2 eV from the Fermi level in hafnium (as given by the X-Ray Data Booklet), with HSE06 made to match r²SCAN on HfCl4 gas instead; O 1s at 539.9 eV in H2O gas (as given by Ozaki et al., 2016). ", "known_errors": "Our lab check was on OH, water and small molecules on oxides, half of them on TiO₂. r²SCAN missed 14 measured shifts between two lines of one element in one sample by 0.30 eV on average, or 11% of their mean size (HSE06 by 0.31 eV and PBEsol by 0.29 eV), and by 1.1 at most, and had the right sign in 14 of the 14 of 0.2 eV or more. It missed 4 distances between lines of unlike elements by 0.34 eV on average, or 0.16% (HSE06 by 0.26 eV and PBEsol by 0.53 eV), and by 0.5 at most. That met our own marks. It had no case like this one, with such a species on this sort of substrate, so these values' errors may be larger. A transition metal's own line in a compound is less sure: r²SCAN missed 6 measured shifts of Ti, Cr, Fe and Co between gases by 0.45 eV on average, or 18% (HSE06 by 0.30 eV). The scale of Ti and Hf is set in a metallic crystal, and carries over to other materials less well. On such scales r²SCAN's binding energies of gases were off from measurements by -0.1 to +0.1 eV for Sn, -1.2 to -0.3 eV for Ti, -1.1 to -0.3 eV for Cr, +0.3 to +0.4 eV for Fe and +0.2 to +0.9 eV for Co (at most 0.3%), and no other element was tested. A distance between such a line and another element's has that error too, and shifts between like compounds should be surer. On the molecules by which we chose the PAW files, r²SCAN's shifts differed on average from those of all-electron PySCF, whose whole core relaxes, by 0.09 eV for Ti (3%; 3 molecules; 0.10 eV in the final-state part alone), 0.09 eV for Cl (3%; 7 molecules; 0.03 eV in the final-state part alone), 0.04 eV for Hf (2%; 3 molecules; 0.25 eV in the final-state part alone) and 0.03 eV for O (2%; 8 molecules; 0.05 eV in the final-state part alone). In tests on a few insulators and semiconductors, a line moved by 0.03 eV on average and 0.16 at most with the holes twice as far apart, at the same coverage (21 holes, in PBEsol); by 0.03 eV on average and 0.10 at most with a thicker slab (9 holes, in PBEsol); by 0.01 eV on average and 0.08 at most with a finer k-mesh (15 holes, in PBEsol); by 0.03 eV on average and 0.13 at most with a cutoff of 600 eV and exact projectors (9 holes, in r²SCAN). Between our thin slabs of one compound, the distance of the substrate's own lines from each other varies by up to about 0.4 eV (0.7 in SrTiO₃). No shift of a surface species from a free molecule was checked against measurements, and such a one also has the error of the face's vacuum level. The lines are for this coverage, and include the field of the species in the other cells. In three PBEsol tests outside metals, a quarter of the coverage moved a line by 0.14 to 0.37 eV, or 14 to 27% of the species' change to the vacuum level. A line also depends on its structure: bonds 0.02 Å shorter moved one molecule's Hf 4f by 0.22 eV.", "substrate": {"about": "Its own lines are of a hole on one atom near the clean slab's middle, which is only 6 Å under its outermost atoms, moved by their initial-state shifts to the mean of that element's atoms there.", "binding_energy_eV": {"Hf 4f7/2": {"r²SCAN": 20.53, "HSE06": 20.5, "PBEsol": 20.19}, "O 1s": {"r²SCAN": 534.35, "HSE06": 534.35, "PBEsol": 534.51}}, "standard_deviation_of_those_atoms'_levels_in_r²SCAN_eV": {"Hf": 0.2, "O": 0.3}, "electronic_permittivity_in_the_slab's_middle_in_r²SCAN": 4.4, "change_of_the_vacuum_level_from_the_clean_face's_in_r²SCAN_eV": 1.46}, "lines": [{"line": "Ti 2p3/2", "atom": "Ti1", "which_is": "Ti in TiCl4, bonded to 4 Cl, and to O of the surface", "atoms_like_it_with_itself": 1, "bond_lengths_ang": {"Cl": [2.19, 2.35, 2.47, 2.49], "surface O": [1.71]}, "height_over_the_clean_face's_outermost_heavy_atom_ang": 0.7, "binding_energy_eV": {"r²SCAN": 462.04, "HSE06": 462.09, "PBEsol": 461.64}, "shifts": [{"from": "free TiCl4's Ti bonded to 4 Cl", "eV": {"r²SCAN": -2.92, "HSE06": -2.87, "PBEsol": -2.91}, "initial-state_part_in_r²SCAN_eV": -1.81, "final-state_part_in_r²SCAN_eV": -1.11}], "in_r²SCAN": {"bader_charge_without_and_with_the_hole_e": [2.08, 1.84], "species'_gain_of_bader_electrons_with_the_hole": 0.45, "correction_for_the_hole's_images_already_included_eV": 2.99}}, {"line": "Cl 2p3/2", "atom": "Cl2", "which_is": "Cl in TiCl4, bonded to Ti, and to Hf of the surface", "atoms_like_it_with_itself": 1, "bond_lengths_ang": {"Ti": [2.49], "surface Hf": [2.65]}, "height_over_the_clean_face's_outermost_heavy_atom_ang": -0.7, "binding_energy_eV": {"r²SCAN": 203.17, "HSE06": 203.23, "PBEsol": 203.16}, "shifts": [{"from": "free TiCl4's Cl bonded to Ti", "eV": {"r²SCAN": -2.85, "HSE06": -2.83, "PBEsol": -2.87}, "initial-state_part_in_r²SCAN_eV": -1.8, "final-state_part_in_r²SCAN_eV": -1.05}], "in_r²SCAN": {"bader_charge_without_and_with_the_hole_e": [-0.68, 0.02], "species'_gain_of_bader_electrons_with_the_hole": 0.2, "correction_for_the_hole's_images_already_included_eV": 2.83}}, {"line": "Cl 2p3/2", "atom": "Cl3", "which_is": "Cl in TiCl4, bonded to Ti", "atoms_like_it_with_itself": 3, "bond_lengths_ang": {"Ti": [2.47]}, "hydrogen_bonds": ["accepted from O, 2.52 Å from the H", "accepted from O, 2.33 Å from the H", "accepted from O, 2.15 Å from the H"], "height_over_the_clean_face's_outermost_heavy_atom_ang": 0.2, "binding_energy_eV": {"r²SCAN": 202.84, "HSE06": 202.86, "PBEsol": 202.89}, "shifts": [{"from": "free TiCl4's Cl bonded to Ti", "eV": {"r²SCAN": -3.19, "HSE06": -3.2, "PBEsol": -3.14}, "initial-state_part_in_r²SCAN_eV": -2.18, "final-state_part_in_r²SCAN_eV": -1.01}], "in_r²SCAN": {"bader_charge_without_and_with_the_hole_e": [-0.69, 0.02], "species'_gain_of_bader_electrons_with_the_hole": 0.17, "range_of_the_like_atoms'_initial-state_shifts_from_this_one_eV": [-0.11, 0.16], "correction_for_the_hole's_images_already_included_eV": 2.93}}, {"line": "Hf 4f7/2", "atom": "Hf4", "which_is": "surface Hf bonded to 6 O, and to Cl of the species", "atoms_like_it_with_itself": 1, "bond_lengths_ang": {"O": [2.0, 2.06, 2.14, 2.16, 2.25, 2.27], "species Cl": [2.65]}, "height_over_the_clean_face's_outermost_heavy_atom_ang": -3.2, "binding_energy_eV": {"r²SCAN": 21.28, "HSE06": 21.3, "PBEsol": 20.87}, "shifts": [{"from": "the substrate's own line", "eV": {"r²SCAN": 0.75, "HSE06": 0.8, "PBEsol": 0.68}, "initial-state_part_in_r²SCAN_eV": 0.71, "final-state_part_in_r²SCAN_eV": 0.04}], "in_r²SCAN": {"bader_charge_without_and_with_the_hole_e": [2.66, 2.79], "correction_for_the_hole's_images_already_included_eV": 2.57}}, {"line": "O 1s", "atom": "O5", "which_is": "surface O bonded to Hf, and to Ti of the species", "atoms_like_it_with_itself": 1, "bond_lengths_ang": {"Hf": [2.11], "species Ti": [1.71]}, "height_over_the_clean_face's_outermost_heavy_atom_ang": 0.2, "binding_energy_eV": {"r²SCAN": 534.75, "HSE06": 534.77, "PBEsol": 534.86}, "shifts": [{"from": "the substrate's own line", "eV": {"r²SCAN": 0.4, "HSE06": 0.42, "PBEsol": 0.35}, "initial-state_part_in_r²SCAN_eV": 0.46, "final-state_part_in_r²SCAN_eV": -0.06}], "in_r²SCAN": {"bader_charge_without_and_with_the_hole_e": [-1.05, -0.68], "correction_for_the_hole's_images_already_included_eV": 2.96}}, {"line": "O 1s", "atom": "O6", "which_is": "surface O bonded to 2 H and Hf", "atoms_like_it_with_itself": 1, "bond_lengths_ang": {"H": [0.98, 0.99], "Hf": [2.27]}, "hydrogen_bonds": ["donated to O, 1.79 Å from the H", "donated to Cl, 2.15 Å from the H"], "height_over_the_clean_face's_outermost_heavy_atom_ang": -2.8, "binding_energy_eV": {"r²SCAN": 537.49, "HSE06": 537.5, "PBEsol": 537.32}, "shifts": [{"from": "the substrate's own line", "eV": {"r²SCAN": 3.14, "HSE06": 3.15, "PBEsol": 2.81}, "initial-state_part_in_r²SCAN_eV": 1.71, "final-state_part_in_r²SCAN_eV": 1.43}], "in_r²SCAN": {"bader_charge_without_and_with_the_hole_e": [-1.39, -0.89], "correction_for_the_hole's_images_already_included_eV": 2.64}}], "agreement_of_the_functionals": {"shifts_whose_sign_they_agree_on": 6, "shifts_whose_sign_they_disagree_on": 0, "their_mean_span": "0.11 eV, or 5% of the shifts' mean size"}, "clean_face's_top_atoms'_binding_energies_in_r²SCAN_eV": ["O bonded to H and 2 Hf, 2.6 Å deep: 535.39", "O bonded to H and 2 Hf, 1.3 Å deep: 536.52", "Hf bonded to 6 O, 3.3 Å deep: 20.79", "O bonded to H and Hf, 1.5 Å deep: 535.20", "Hf bonded to 7 O, 3.3 Å deep: 20.74", "O bonded to 3 Hf, 3.4 Å deep: 534.43", "O bonded to 4 Hf, 3.5 Å deep: 533.94", "O bonded to 4 Hf, 3.2 Å deep: 534.44"], "structure": {"about": "In Å, with z along the outward normal. The atoms with lines are numbered, and the rest of the species and the slab's nearest atoms follow.", "cell_ang": [[11.045, 0.0, 0.0], [-0.301, 10.819, 0.0], [0.0, 0.0, 26.0]], "atoms": ["Ti1 0.00 0.00 0.00", "Cl2 1.71 1.22 -1.34", "Cl3 -1.19 2.11 -0.49", "Hf4 1.39 0.38 -3.83", "O5 -1.35 -0.92 -0.49", "O6 -0.56 1.49 -3.48", "Cl -0.04 0.26 2.18", "Cl 1.51 -1.80 -0.10", "H -0.84 1.76 -2.58", "H -1.33 1.60 -4.09", "O 0.79 0.62 -5.73", "O 3.43 0.58 -3.66", "Hf -1.88 -1.59 -2.42", "O 0.14 -1.01 -2.80", "O 2.25 -1.54 -4.35", "O 1.93 2.51 -4.31", "H -2.90 0.71 -1.22", "H 0.72 -1.66 -2.36", "H -0.38 -3.25 -0.83", "H 0.11 3.83 -1.77", "O -3.10 0.18 -2.01", "O -0.94 -3.39 -1.60", "O -2.91 1.87 -4.88", "O -3.66 -2.67 -1.95", "Hf 4.21 -1.10 -4.61", "H -3.35 4.28 -1.64", "O -0.24 -1.96 -5.53", "Hf 1.38 2.47 -6.42", "H -4.31 -2.15 -1.46", "O -2.72 -0.98 -4.18", "O 0.24 4.59 -2.37", "Hf 4.13 2.36 -4.43"]}, "run_times": ["the ground state of a slab in VASP, in PBEsol and then r²SCAN and then HSE06, with its answer to a field (110 atoms): 2,331 s on 16 vCPUs (AMD EPYC).", "a core hole of a slab in VASP, in PBEsol and then r²SCAN and then HSE06, 6 runs (110 atoms): 1,204 to 1,955 s each on 16 vCPUs (AMD EPYC, Intel Xeon)."]}